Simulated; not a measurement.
{"formula": "CsPbVI6", "space_group": "P1", "property": "band gap", "method": {"name": "HSE06, without phonons or spin–orbit coupling, but for the values that name the coupling", "program": "dft", "known_error": "In our tests on 44 magnetic insulators of 3d metals, HSE06 missed the measured gap, mostly an edge of absorption, by 0.7 eV on average, and was usually too wide."}, "notes": ["The least direct gap is taken within one spin.", "HSE06's band edges were sought on its k-mesh, at points where the ground state's bands lie at or near their edges, and where its own levels pointed to a narrower gap. So a place that symmetry doesn't fix is usually taken from those bands, and is only rough.", "HSE06 can hold up moments and open a false gap in a compound that is really a metal, as many with one d electron or a mixed valence are.", "That is with the moments along c, and is only an estimate, since a magnet's band edges may be other states in the two methods.", "Coordinates of k are in the reciprocal axes of the conventional cell.", "The remaining notes are on the crystal's structure and ground state.", "r²SCAN+U+rVV10 can choose the wrong magnetic order, or give one to a crystal that really has none.", "With a U, an order of the d orbitals can distort a crystal far more than it really does."], "caution": "The crystal's structure or ground state is in some doubt; see the notes after the results.", "values": {"band_gap_eV": 1.77, "gap_type": "indirect", "valence_top_at": "near k = (0.04, −0.15, 0.04)", "conduction_bottom_at": "zone-boundary point k = (0.5, 0, 0)", "least_direct_gap_eV": 1.81, "least_direct_gap_at": "near k = (0.04, −0.15, 0.04)", "band_gap_with_spin_orbit_eV": 1.53, "sizes_of_the_largest_moments_within_atomic_spheres_μB": {"V": 1.97}}, "structure": {"cell": {"a": 6.795, "b": 7.837, "c": 7.853, "alpha": 60.11, "beta": 89.5, "gamma": 89.88}, "sites": [["Cs", "1a", 0, 0, 0], ["Pb", "1a", 0.6681, 0.3322, 0.3329], ["V", "1a", 0.7278, 0.6636, 0.6663], ["I", "1a", 0.5052, 0.3389, 0.9139], ["I", "1a", 0.5049, 0.9169, 0.743], ["I", "1a", 0.5061, 0.7459, 0.3382], ["I", "1a", 0.9801, 0.4672, 0.536], ["I", "1a", 0.9804, 0.5382, 0.9906], ["I", "1a", 0.9807, 0.9916, 0.47]], "relaxed_in": "r²SCAN+U+rVV10 (U = 1 eV on V)", "starting_structure": "a calculated one from the Alexandria database"}, "ground_state": {"method": "r²SCAN+U+rVV10", "program": "dft", "energy_above_hull_meV_per_atom": 56, "band_gap_eV": 0.92, "band_gap_with_spin_orbit_eV": 0.68, "magnetic_order": "ferromagnetic", "kind_of_order_is_decided_in_this_method": false}, "notes_on_the_results": {"notes": ["Both edges belong to the majority spin.", "The gap with spin–orbit coupling is HSE06's, less the 0.24 eV that the coupling takes from the gap in r²SCAN+U+rVV10 on this structure.", "The coupling changes the ground state's gap by at most a third, and on average narrows its direct gaps by under a third of the least one, so the bands are taken not to be inverted by it.", "The remaining notes are on the crystal's structure and ground state.", "The crystal's relaxation moved far from the starting structure.", "The crystal's relaxation began in space group P312 with 9 atoms in the primitive cell, and didn't keep that symmetry.", "The magnetic order is undecided, since the lowest states are too close to rank with confidence."]}, "run_times": {"this_property": ["HSE06 single point with band energies (9 atoms, 3×3×3 k-mesh, bands at 10 k-points, spin-polarised): 2.7 min on 16 vCPUs (Intel Xeon)."]}}